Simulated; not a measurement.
{"defect": "Ga in place of P (an antisite)", "place": "3.5 Å into the In₀.₅Ga₀.₅P from interface 1, the (001) interface of GaAs under In₀.₅Ga₀.₅P", "stack": "In₀.₅Ga₀.₅P on GaAs(001)", "series": ["Ga on the P site of In₀.₅Ga₀.₅P in a stack of In₀.₅Ga₀.₅P on GaAs(001), by its depth at interface 1, the (001) interface of GaAs under In₀.₅Ga₀.₅P"], "model": "The clean cell has 192 atoms and is 11.3 × 11.3 Å in the plane. It repeats 18 Å of GaAs and 16 Å of In₀.₅Ga₀.₅P, with no vacuum. The cell is a coherent (001) superlattice of 18 Å of GaAs and 16 Å of In₀.₅Ga₀.₅P, with GaAs's r²SCAN lattice constant in the plane (a = 5.668 Å). The In₀.₅Ga₀.₅P is compressed by 0.2%. An alloy is ordered, so that each site's four neighbours have their sublattice's mean composition, and its band edges differ somewhat from a random one's. Both interfaces have Ga–P bonds. It was built from the ideal lattices, and r²SCAN relaxed its atoms and its period.", "method": "Plane-wave PAW DFT in our DFT code, with waves that fade out about a cutoff of 510 eV and end at 561, the one k-point (¼, ¼, ¼) and 0.01 eV of Gaussian smearing. The meta-GGA r²SCAN and the screened hybrid HSE06 each relaxed all the atoms, at a fixed lattice. The learned potential PET-MAD, which knows no charge, relaxed 46 starts near this site and proposed 10 forms. Rough neutral single points, and then the relaxed states' orbitals, suggested which charges could be stable with the Fermi level between about -0.4 and 1.5 eV on HSE06's scale below. No charge past ±4 was tried, nor past ±2 in a cell that differs from the clean one only by an O atom or an added H. r²SCAN relaxed the likeliest forms, and some that were built by rule, with the charge +4, +3, +2, +1, 0, −1 or −2. In each charge that it held, it also relaxed any new form among the lowest two that another learned potential found from those forms and 32 or more distortions. That search had two rounds, whose starts and forms are counted together, repeats included. The second had more and other distortions, and handed up to twice as many forms to r²SCAN. HSE06 relaxed the lowest of them and further starts, with the charge +2, +1, 0, −1 or −2. Each charge's lowest state was then solved again, in every functional, with a free spin and a search for lower electronic states. A charge counts only if it stays at the defect. Its periodic images are removed by this study's own solution of Komsa and Pasquarello's model, with a Gaussian charge and a fitted dipole between layers of calculated permittivity, lined up at the far atoms. As a check, HSE06 relaxed each state again in a cell of twice the area, without that search. A layer's band edges are calculated apart, in the same functional on a k-mesh, and lined up by the potential at its inner atoms. They are the bulk material's, and lack a thin layer's confinement, though a monolayer's are those of the lone sheet. A crystal's have r²SCAN's shift from spin–orbit coupling, which nothing else has, and a glass's lie in the tails of its bands. No energy has vibrations or temperature.", "known_errors": "Against 10 measured levels of dangling bonds at Si and SiC under SiO₂, HSE06 was 0.58 eV off on average (28% of the gap). That failed our check, as it did no better between like cases than predicting no change. On Si its +1/0 levels were on average 0.31 eV too low (28%), and its 0/−1 levels 0.13 eV too high (12%). On SiC those of a C adatom over a second-layer C, which may not be the measured centre, were 2.01 eV too high (62%). Against 46 measured levels of main-group defects in bulk crystals, placed in the middle of such stacks' channels, HSE06 gave a value for 43, and was 0.13 eV off on average (7% of the gap). That missed our marks, but beat predicting no change between like cases. Against 24 measured levels of transition metals placed likewise, HSE06 was 0.18 eV off on average (13% of the gap). That passed our check. Against 7 measured valence offsets of heterojunctions, HSE06 was 0.12 eV off on average (23% of their size). That missed our marks, but beat predicting no change between like cases. HSE06's isotropic hyperfine couplings were a median of 22% from 9 measured ones. That missed our marks, but beat predicting no change between like cases. A 4×4 k-mesh moved r²SCAN's formation energies of seven defects by up to 0.03 eV (about 1%) in a stack on Si that is 12 Å wide, and a Si vacancy's by 0.18 eV (about 5%) in one of 11 Å. The search for forms had one round unless the method says two, and it can miss a lower one, above all in a glass. After one round, a harder search put some charge over 0.1 eV lower in r²SCAN in 18 of 70 random defects, by 0.55 eV on average (19% of those formation energies) and up to 1.3. After two, a third round did so in 8 of 50 others, by 0.47 eV on average (23% of those formation energies) and up to 1.0. A state with fewer than two unpaired electrons had our DFT code's light search for lower electronic states, and its standard one lowered none of 180 such states. In 139 defects, VASP's r²SCAN levels on the same structures differed by 0.02 eV on average (0.8% of the first layer's HSE06 gap).", "notes": ["At a level outside the gap of GaAs, one of the two charges would in time give its carrier to those bands. It stays at the defect here, since this thin cell's gap is wider or its own atoms hold it."], "conventions": "Edges, levels and orbitals count from each functional's own valence edge of GaAs, where that layer comes nearest to the defect. A formation energy has the Fermi level there, and exchanges atoms with α-Ga and black P. A solid element has its r²SCAN structure, a dense k-mesh, and no spin unless it's Cr, Mn, Fe, Co or Ni. A hybrid's energy for a metal is a doubtful zero, as the program often warned there of an unstable state, and its search lowered Co and Ni by 0.1 to 0.3 eV an atom. Atoms keep their numbers in the clean stack. The near atoms' places count from the defect's centre, with z across the layers. Each is at its periodic image nearest that, so a bond may cross the cell's edge. An IAO charge is an atom's charge in our DFT code's intrinsic atomic orbitals. A distortion includes any shift of whole layers against each other, which so small a cell can exaggerate.", "the_site_in_the_clean_stack_in_HSE06": {"atoms": [{"atom": "P125", "bonds_angstrom": ["Ga 2.383", "Ga 2.384", "In 2.525", "In 2.530"], "bond_angles_degrees": [104.8, 108.5, 109.3, 109.4, 110.0, 114.4], "iao_charge": -0.23}]}, "band_edges_eV": {"HSE06": {"GaAs": {"valence": 0.0, "conduction": 1.25}, "In₀.₅Ga₀.₅P": {"valence": -0.36, "conduction": 1.4}}, "HISS": {"GaAs": {"valence": 0.0, "conduction": 1.62}, "In₀.₅Ga₀.₅P": {"valence": -0.39, "conduction": 1.76}}, "TASK": {"GaAs": {"valence": 0.0, "conduction": 1.56}, "In₀.₅Ga₀.₅P": {"valence": -0.33, "conduction": 1.79}}, "r²SCAN": {"GaAs": {"valence": 0.0, "conduction": 0.85}, "In₀.₅Ga₀.₅P": {"valence": -0.31, "conduction": 1.05}}, "G₀W₀ from HSE06, in the bulk crystal, on HSE06's scale, with no like correction to the defect's levels": {"known_error": "G₀W₀'s edges aren't shown to be better than the hybrids'. It has no vertex terms or vibrations, its gap of Si is 1.41 eV, or 26% over the 1.12 measured at room temperature, and a start from r²SCAN made seven crystals' gaps 6 to 15% narrower.", "GaAs": {"valence": -0.58, "conduction": 0.91}, "In₀.₅Ga₀.₅P": {"valence": -0.95, "conduction": 1.04}}}, "lowest held charges as the Fermi level rises through the gap of GaAs": {"HSE06": ["0", "−1", "−2"], "HISS": ["+1", "0", "−1", "−2"], "TASK": ["0", "−1", "−2"], "r²SCAN": ["0", "−1", "−2"]}, "charge_transition_levels": [{"charges": "+2/+1", "eV": {"HSE06": -0.32, "HISS": -0.32, "TASK": -0.44}, "against GaAs": {"under the valence edge": ["HSE06", "HISS", "TASK"]}, "in_HSE06": {"both_charges_can_be_the_lowest": true, "from the edges of GaAs, eV": {"over_valence": -0.32, "under_conduction": 1.57}, "from the edges of In₀.₅Ga₀.₅P, eV": {"over_valence": 0.03, "under_conduction": 1.73}, "at the fixed atoms of charge +2": {"vertical_level_eV": -0.11, "relaxation_energy_eV": 0.21}, "eV in a cell of twice the area": -0.34}}, {"charges": "+1/0", "eV": {"HSE06": -0.05, "HISS": 0.06, "TASK": -0.18, "r²SCAN": -0.17}, "against GaAs": {"under the valence edge": ["HSE06", "TASK", "r²SCAN"], "in the gap": ["HISS"]}, "in_HSE06": {"both_charges_can_be_the_lowest": true, "mass_weighted_distortion_angstrom_root_u": 5.4, "from the edges of GaAs, eV": {"over_valence": -0.05, "under_conduction": 1.3}, "from the edges of In₀.₅Ga₀.₅P, eV": {"over_valence": 0.3, "under_conduction": 1.46}, "at the fixed atoms of charge +1": {"vertical_level_eV": 0.23, "relaxation_energy_eV": 0.28}, "at the fixed atoms of charge 0": {"vertical_level_eV": -0.2, "relaxation_energy_eV": 0.15}, "eV in a cell of twice the area": -0.14}}, {"charges": "0/−1", "eV": {"HSE06": 0.51, "HISS": 0.6, "TASK": 0.36, "r²SCAN": 0.26}, "against GaAs": {"in the gap": ["HSE06", "HISS", "TASK", "r²SCAN"]}, "in_HSE06": {"both_charges_can_be_the_lowest": true, "mass_weighted_distortion_angstrom_root_u": 5.0, "from the edges of GaAs, eV": {"over_valence": 0.51, "under_conduction": 0.74}, "from the edges of In₀.₅Ga₀.₅P, eV": {"over_valence": 0.86, "under_conduction": 0.9}, "at the fixed atoms of charge 0": {"vertical_level_eV": 0.81, "relaxation_energy_eV": 0.31}, "at the fixed atoms of charge −1": {"vertical_level_eV": 0.25, "relaxation_energy_eV": 0.26}, "eV in a cell of twice the area": 0.51}}, {"charges": "−1/−2", "eV": {"HSE06": 0.93, "HISS": 1.1, "TASK": 0.89, "r²SCAN": 0.71}, "against GaAs": {"in the gap": ["HSE06", "HISS", "TASK", "r²SCAN"]}, "in_HSE06": {"both_charges_can_be_the_lowest": true, "mass_weighted_distortion_angstrom_root_u": 3.5, "from the edges of GaAs, eV": {"over_valence": 0.93, "under_conduction": 0.32}, "from the edges of In₀.₅Ga₀.₅P, eV": {"over_valence": 1.28, "under_conduction": 0.48}, "at the fixed atoms of charge −1": {"vertical_level_eV": 1.18, "relaxation_energy_eV": 0.25}, "at the fixed atoms of charge −2": {"vertical_level_eV": 0.69, "relaxation_energy_eV": 0.24}, "eV in a cell of twice the area": 0.91}}], "U = E(q+1) + E(q−1) − 2E(q), in eV, by q": {"+1": {"HSE06": 0.27, "HISS": 0.37, "TASK": 0.27}, "0": {"HSE06": 0.56, "HISS": 0.54, "TASK": 0.53, "r²SCAN": 0.43}, "−1": {"HSE06": 0.42, "HISS": 0.5, "TASK": 0.53, "r²SCAN": 0.45}}, "charge_states": [{"charge": "+2", "formation_energy_eV": {"HSE06": 3.01, "HISS": 3.05}, "in_HSE06": {"net_spin_moment_mu_B": 0, "atoms": [{"atom": "Ga193", "bonds_angstrom": {"Ga117": 2.407, "Ga133": 2.616, "In115": 2.884, "In131": 3.001}, "bond_angles_degrees": [90.8, 102.6, 103.0, 109.8, 111.8, 131.1], "iao_charge": 0.03}], "new_bonds_angstrom": {"In115–Ga193": 2.88, "Ga117–Ga193": 2.41, "In131–Ga193": 3.0, "Ga133–Ga193": 2.62}, "largest_move_of_a_host_atom_angstrom": {"within 5 Å": 0.37, "beyond": 0.14}, "localised_orbitals": [{"eV": -0.1, "spin": "both", "filling": 0.0, "share_on_the_near_atoms": 0.7, "largest_shares": {"Ga193": 0.22, "In115": 0.1, "Ga133": 0.09, "P137": 0.07}}, {"eV": 0.22, "spin": "both", "filling": 0.0, "share_on_the_near_atoms": 0.75, "largest_shares": {"Ga193": 0.27, "In131": 0.16, "P142": 0.07, "In115": 0.07}}], "included_correction_for_periodic_images_eV": 0.13, "near_atoms_angstrom": {"Ga193": [0.01, -0.03, -0.07], "Ga117": [-1.09, -1.58, -1.55], "Ga133": [-0.96, 1.69, 1.64], "In115": [2.03, 1.51, -1.44], "In131": [2.11, -1.46, 1.52], "P137": [-2.2, 0.02, 2.75], "P121": [-2.22, 2.77, -0.04], "P122": [-2.33, -2.93, -0.06], "P105": [-2.4, -0.15, -2.93], "P142": [0.33, -2.76, 2.73], "P109": [0.37, 2.82, -2.82], "P110": [0.36, -2.84, -2.93], "P141": [0.43, 2.98, 2.94], "In129": [-3.78, -1.42, 1.35], "In113": [-3.8, 1.37, -1.48], "P123": [3.47, 2.87, 0.03], "Ga101": [-1.0, 1.34, -4.19]}}, "change of HSE06's formation energy in a cell of twice the area, eV": 0.13}, {"charge": "+1", "formation_energy_eV": {"HSE06": 2.68, "HISS": 2.73, "r²SCAN": 2.64}, "in_HSE06": {"net_spin_moment_mu_B": 1, "atoms": [{"atom": "Ga193", "bonds_angstrom": {"Ga117": 2.401, "Ga133": 2.499, "In115": 2.71, "In131": 3.007}, "bond_angles_degrees": [90.9, 102.6, 107.2, 108.7, 112.0, 128.2], "iao_charge": -0.08}], "new_bonds_angstrom": {"In115–Ga193": 2.71, "Ga117–Ga193": 2.4, "In131–Ga193": 3.01, "Ga133–Ga193": 2.5}, "largest_move_of_a_host_atom_angstrom": {"within 5 Å": 0.27, "beyond": 0.11}, "hirshfeld_spins": {"Ga193": 0.24, "In115": 0.15, "Ga133": 0.11, "P137": 0.07}, "hyperfine_couplings_MHz": [{"atom": "In115", "isotope": "In-115", "isotropic": 467.6, "principal_values": [389.2, 393.6, 619.9]}, {"atom": "Ga133", "isotope": "Ga-69", "isotropic": 147.9, "principal_values": [106.4, 108.9, 228.3]}, {"atom": "Ga193", "isotope": "Ga-69", "isotropic": -7.7, "principal_values": [-112.3, -76.0, 165.2]}, {"atom": "P137", "isotope": "P-31", "isotropic": 88.6, "principal_values": [61.4, 63.4, 141.0]}], "localised_orbitals": [{"eV": 0.2, "spin": "down", "filling": 0.0, "share_on_the_near_atoms": 0.71, "largest_shares": {"Ga193": 0.22, "In115": 0.12, "Ga133": 0.11, "P137": 0.06}}, {"eV": 0.43, "spin": "up", "filling": 0.0, "share_on_the_near_atoms": 0.71, "largest_shares": {"Ga193": 0.25, "In131": 0.19, "P142": 0.07, "P109": 0.05}}, {"eV": 0.53, "spin": "down", "filling": 0.0, "share_on_the_near_atoms": 0.71, "largest_shares": {"Ga193": 0.25, "In131": 0.18, "P142": 0.07, "In115": 0.06}}], "included_correction_for_periodic_images_eV": 0.04, "near_atoms_angstrom": {"Ga193": [0.06, 0.04, -0.1], "Ga117": [-1.03, -1.55, -1.53], "Ga133": [-0.96, 1.55, 1.61], "In115": [2.02, 1.4, -1.4], "In131": [2.11, -1.47, 1.5], "P121": [-2.23, 2.78, -0.02], "P137": [-2.29, 0.02, 2.84], "P122": [-2.31, -2.91, -0.06], "P105": [-2.37, -0.14, -2.92], "P142": [0.32, -2.74, 2.73], "P109": [0.4, 2.81, -2.81], "P110": [0.37, -2.83, -2.93], "P141": [0.38, 2.95, 2.91], "In129": [-3.77, -1.41, 1.36], "In113": [-3.78, 1.38, -1.47], "Ga101": [-0.97, 1.35, -4.17], "P123": [3.47, 2.86, 0.0]}}, "change of HSE06's formation energy in a cell of twice the area, eV": 0.11}, {"charge": "0", "formation_energy_eV": {"HSE06": 2.63, "HISS": 2.79, "r²SCAN": 2.47}, "in_HSE06": {"net_spin_moment_mu_B": 0, "atoms": [{"atom": "Ga193", "bonds_angstrom": {"Ga133": 2.384, "Ga117": 2.391, "In115": 2.696, "In131": 2.79}, "bond_angles_degrees": [80.8, 107.6, 108.2, 108.9, 111.3, 129.3], "iao_charge": -0.17}], "new_bonds_angstrom": {"In115–Ga193": 2.7, "Ga117–Ga193": 2.39, "In131–Ga193": 2.79, "Ga133–Ga193": 2.38}, "largest_move_of_a_host_atom_angstrom": {"within 5 Å": 0.33, "beyond": 0.17}, "localised_orbitals": [{"eV": 0.79, "spin": "both", "filling": 0.0, "share_on_the_near_atoms": 0.71, "largest_shares": {"Ga193": 0.24, "In131": 0.14, "In115": 0.09, "P142": 0.08}}], "included_correction_for_periodic_images_eV": 0.0, "near_atoms_angstrom": {"Ga193": [0.0, 0.0, 0.0], "Ga133": [-1.02, 1.48, 1.56], "Ga117": [-1.02, -1.53, -1.53], "In115": [2.05, 1.19, -1.28], "In131": [2.13, -1.28, 1.28], "P121": [-2.29, 2.83, 0.02], "P122": [-2.32, -2.89, -0.06], "P137": [-2.37, 0.05, 2.89], "P142": [0.35, -2.63, 2.63], "P105": [-2.38, -0.15, -2.91], "P109": [0.44, 2.72, -2.71], "P110": [0.38, -2.84, -2.92], "P141": [0.32, 2.92, 2.87], "In129": [-3.78, -1.4, 1.37], "In113": [-3.77, 1.39, -1.45], "Ga101": [-0.95, 1.34, -4.13], "P123": [3.45, 2.83, 0.0]}}, "change of HSE06's formation energy in a cell of twice the area, eV": 0.03}, {"charge": "−1", "formation_energy_eV": {"HSE06": 3.13, "HISS": 3.38, "r²SCAN": 2.73}, "in_HSE06": {"net_spin_moment_mu_B": 1, "atoms": [{"atom": "Ga193", "bonds_angstrom": {"Ga133": 2.377, "Ga117": 2.379, "In115": 2.561, "In131": 2.648}, "bond_angles_degrees": [93.9, 107.6, 108.0, 109.5, 112.6, 121.5], "iao_charge": -0.35}], "new_bonds_angstrom": {"In115–Ga193": 2.56, "Ga117–Ga193": 2.38, "In131–Ga193": 2.65, "Ga133–Ga193": 2.38}, "largest_move_of_a_host_atom_angstrom": {"within 5 Å": 0.16, "beyond": 0.07}, "hirshfeld_spins": {"Ga193": 0.25, "In131": 0.2, "In115": 0.08, "P142": 0.08}, "hyperfine_couplings_MHz": [{"atom": "In131", "isotope": "In-115", "isotropic": 1144.8, "principal_values": [1042.5, 1048.1, 1343.8]}, {"atom": "In115", "isotope": "In-115", "isotropic": 532.4, "principal_values": [493.4, 503.7, 600.2]}, {"atom": "P142", "isotope": "P-31", "isotropic": 135.4, "principal_values": [106.0, 108.4, 191.9]}, {"atom": "Ga193", "isotope": "Ga-69", "isotropic": 7.4, "principal_values": [-77.2, -76.8, 176.0]}], "localised_orbitals": [{"eV": 0.18, "spin": "down", "filling": 1.0, "share_on_the_near_atoms": 0.71, "largest_shares": {"Ga193": 0.19, "In115": 0.11, "Ga133": 0.11, "P137": 0.06}}, {"eV": 0.28, "spin": "up", "filling": 1.0, "share_on_the_near_atoms": 0.73, "largest_shares": {"Ga193": 0.21, "In131": 0.14, "P142": 0.07, "P109": 0.07}}, {"eV": 1.15, "spin": "down", "filling": 0.0, "share_on_the_near_atoms": 0.78, "largest_shares": {"Ga193": 0.23, "In131": 0.18, "In115": 0.08, "P142": 0.07}}], "included_correction_for_periodic_images_eV": 0.03, "near_atoms_angstrom": {"Ga193": [0.19, 0.03, -0.03], "Ga133": [-0.97, 1.43, 1.5], "Ga117": [-0.97, -1.47, -1.47], "In115": [1.96, 1.3, -1.38], "In131": [1.97, -1.36, 1.34], "P121": [-2.26, 2.83, 0.01], "P122": [-2.29, -2.89, -0.05], "P137": [-2.33, 0.02, 2.88], "P105": [-2.35, -0.12, -2.9], "P142": [0.35, -2.77, 2.76], "P109": [0.44, 2.85, -2.82], "P110": [0.39, -2.81, -2.91], "P141": [0.32, 2.89, 2.87], "In129": [-3.77, -1.41, 1.37], "In113": [-3.76, 1.4, -1.45], "Ga101": [-0.95, 1.39, -4.13], "P123": [3.45, 2.83, -0.03]}}, "change of HSE06's formation energy in a cell of twice the area, eV": 0.03}, {"charge": "−2", "formation_energy_eV": {"HSE06": 4.06, "HISS": 4.48, "r²SCAN": 3.44}, "in_HSE06": {"net_spin_moment_mu_B": 0, "atoms": [{"atom": "Ga193", "bonds_angstrom": {"Ga133": 2.357, "Ga117": 2.363, "In115": 2.503, "In131": 2.505}, "bond_angles_degrees": [102.2, 108.1, 108.1, 109.9, 110.2, 117.4], "iao_charge": -0.5}], "new_bonds_angstrom": {"In115–Ga193": 2.5, "Ga117–Ga193": 2.36, "In131–Ga193": 2.5, "Ga133–Ga193": 2.36}, "largest_move_of_a_host_atom_angstrom": {"within 5 Å": 0.07, "beyond": 0.06}, "localised_orbitals": [{"eV": 0.26, "spin": "both", "filling": 1.0, "share_on_the_near_atoms": 0.7, "largest_shares": {"Ga193": 0.19, "Ga117": 0.17, "Ga133": 0.05, "P122": 0.05}}, {"eV": 0.52, "spin": "both", "filling": 1.0, "share_on_the_near_atoms": 0.75, "largest_shares": {"Ga193": 0.2, "In115": 0.13, "Ga133": 0.11, "P107": 0.06}}, {"eV": 0.73, "spin": "both", "filling": 1.0, "share_on_the_near_atoms": 0.78, "largest_shares": {"Ga193": 0.22, "In131": 0.17, "P142": 0.07, "In115": 0.06}}], "included_correction_for_periodic_images_eV": 0.14, "near_atoms_angstrom": {"Ga193": [0.28, 0.02, -0.01], "Ga117": [-0.94, -1.42, -1.44], "Ga133": [-0.95, 1.44, 1.41], "In131": [1.87, -1.39, 1.33], "In115": [1.85, 1.37, -1.42], "P121": [-2.27, 2.87, -0.01], "P137": [-2.29, 0.02, 2.85], "P122": [-2.26, -2.88, -0.04], "P105": [-2.35, -0.11, -2.9], "P142": [0.37, -2.86, 2.83], "P110": [0.39, -2.79, -2.9], "P141": [0.33, 2.88, 2.85], "P109": [0.42, 2.94, -2.89], "In129": [-3.76, -1.42, 1.37], "In113": [-3.76, 1.41, -1.44], "P123": [3.43, 2.82, -0.05], "Ga101": [-0.96, 1.42, -4.13]}}, "change of HSE06's formation energy in a cell of twice the area, eV": 0.02}], "charges_tried_and_not_held": {"r²SCAN": {"+4": "a hole lay in the stack's own filled states, wholly or in part", "+3": "a hole lay in the stack's own filled states, wholly or in part", "+2": "a hole lay in the stack's own filled states, wholly or in part"}}, "agreement_of_the_functionals": {"formation_energies_of_one_sign": "5 of 5"}, "run_times": ["r²SCAN relaxation in our DFT code (192 atoms): 93 s on 16 vCPUs (AMD EPYC).", "search of the defect's forms with the learned potential PET-MAD, 2 runs (192 atoms): 103 to 109 s each on 16 vCPUs (Intel Xeon).", "r²SCAN single point with a search for lower states in our DFT code (192 atoms): 129 s on 32 vCPUs (AMD EPYC).", "r²SCAN rough single points on the proposed forms in our DFT code, 2 runs (192 atoms): 67 to 219 s each on 16 vCPUs (AMD EPYC 9755, Intel Xeon 6975P-C).", "r²SCAN relaxation in our DFT code, 32 runs (192 atoms): 12 to 45 s each on one H100.", "relaxations with a learned potential, and not DFT, 10 runs (192 atoms): 4 to 10 s each on one shared H100.", "r²SCAN single point with a search for lower states in our DFT code, 8 runs (192 atoms): 15 to 42 s each on one H100.", "HSE06 relaxation in our DFT code (192 atoms): 200 s on 32 vCPUs (AMD EPYC).", "HSE06 single point with a search for lower states in our DFT code (192 atoms): 57 s on one H200.", "HSE06 relaxation in our DFT code, 11 runs (192 to 384 atoms): 18 to 189 s each on one H100.", "HSE06 single point with a search for lower states in our DFT code, 12 runs (192 atoms): 49 to 163 s each on one H100.", "HISS single point with a search for lower states in our DFT code, 5 runs (192 atoms): 64 to 73 s each on one H100.", "HISS single point with a search for lower states in our DFT code (192 atoms): 77 s on one H200.", "TASK single point with a search for lower states in our DFT code, 5 runs (192 atoms): 15 to 35 s each on one H100.", "TASK single point with a search for lower states in our DFT code (192 atoms): 100 s on 32 vCPUs (AMD EPYC)."]}